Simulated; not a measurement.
{"formula": "BaHf4N6", "space_group": "Cmcm", "property": "band gap under pressure", "method": {"name": "r²SCAN, from cells of slightly less and more volume with the shape and atoms relaxed, at 0 K", "program": "dft", "known_error": "In our tests of r²SCAN on nine mostly stiff crystals without moments, the gap's dE/d ln V was on average 1.0 eV from the measured one and its dE/dP 7 meV per GPa, though a soft crystal's error per GPa can be many times that."}, "notes": ["The slopes leave out spin–orbit coupling, which can change them."], "values": {"gap_slope_with_pressure_meV_per_GPa": -16.0, "gap_slope_with_log_volume_eV": 3.07, "least_direct_gap_slope_with_log_volume_eV": 3.07, "hydrostatic_bulk_modulus_GPa": 192}, "structure": {"cell": {"a": 3.228, "b": 10.766, "c": 17.15}, "sites": [["Ba", "4c", 0, 0.1504, 0.25], ["Hf", "8f", 0, 0.1019, 0.6364], ["Hf", "8f", 0, 0.369, 0.5451], ["N", "4a", 0, 0, 0], ["N", "4c", 0, 0.8457, 0.25], ["N", "8f", 0, 0.2634, 0.0783], ["N", "8f", 0, 0.4766, 0.6432]], "relaxed_in": "r²SCAN", "starting_structure": "a calculated one from the Alexandria database"}, "ground_state": {"method": "r²SCAN", "program": "dft", "energy_above_hull_meV_per_atom": 16, "band_gap_eV": 0.75, "band_gap_with_spin_orbit_eV": 0.74, "magnetic_order": "none"}, "notes_on_the_results": {"notes": ["With 2% less and more volume (steps of 0.02 in ln V), and the shape and atoms relaxed, the pressure changes by +4.00 and −3.67 GPa, which is a bulk modulus of 192 GPa. Each 1% of volume changes a by 0.29%, b by 0.30% and c by 0.41%.", "The r²SCAN gap changes by −60 meV when squeezed and by +62 meV when stretched, so dE/d ln V is 3.07 eV and dE/dP is −16.0 meV per GPa.", "The gap stays direct, so the least direct gap has nearly the same slope.", "The remaining notes are on the crystal's structure and ground state.", "At its size, the gap in r²SCAN is typically 20 to 40% too narrow, by our tests, and can be under half the real one."]}, "run_times": {"this_property": ["r²SCAN relaxation in a fixed cell, 6 runs (22 atoms, 160 k-points): from 23 s (3 steps) to 51 s (6 steps) on 16 vCPUs, summing to 3.3 min.", "r²SCAN single point with band energies, 3 runs (22 atoms, 80 k-points, bands at 28 k-points): 12 to 14 s each on 16 vCPUs (AMD EPYC), summing to 40 s.", "Together these used 64 vCPU-minutes."]}}